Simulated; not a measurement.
{"material": "Os(0001) on CaF₂(110) (fluorite structure)", "family": "metal films on oxides and halides", "design": {"metal": "Os(0001)", "substrate": "CaF2(110)"}, "interface": "Os(0001) on CaF₂(110) (fluorite structure)", "metal_structure": "hcp", "model": "A clean film on a clean face, at 0 K. It is strained to a common cell with at least six of its atoms to a layer, and never to a smaller one or a multiple of that, even where the two lattices match, so it usually meets the face at many different sites. The work of adhesion is the work to part them, or twice the metal's surface energy if that is less. The contact angle follows from it by the Young–Dupré equation.", "method": "r²SCAN+rVV10 with PAW at 450 eV, in the DFT code. The learned potential PET-MAD searched for the face's reconstruction and the film's placing, and DFT relaxed the lowest that it found, with the ceramic's lower half held and the film's outer layers rigid. There is no dipole correction. Each material's crystal and surface energy, and an insulator's band edges, were calculated once beforehand, and aren't among this design's timed runs.", "check_against_measurements": {"summary": "The work of adhesion was compared with published wetting, mostly read at second hand (Harding 1970, Ogino 1973, Li 1992, Gladkikh 2015, and others). Nearly all is of liquid drops, whose works were divided by 0.78, the median ratio of the liquids' measured tensions to the calculated surface energies. On 46 pairs, changes were 0.73 J/m² off, against 0.84 for predicting none, but changes of substrate alone were no better than predicting none, and Fe, Co and Ni on silica came out about 1 J/m² too low. So the least change is supported only for a change of metal. A single contact angle, fitted to all pairs, does better, at 0.60. Pairs that reacted in the laboratory were left out, though some are allowed here, such as Ti on MgO. The angle was not scored, and the height and the barrier are unchecked. Three pairs that were found later, on Y₂O₃ and BaTiO₃, were missed by 0.4 to 0.6 J/m², and leave those figures nearly as they are. Only 16 of the listed crystals were compared, so the rest are unchecked, as are films of Sb, Bi and compounds.", "properties": {"work of adhesion": {"bar": "missed, with an error in a change of 0.73 J/m² where at most 0.45 was allowed, and 73% of signs right where 80% were needed", "least_change_taken_as_resolved": "0.8 J/m²"}}, "failed": {"a work of adhesion's change between two substrates": "an error in a change of 0.68 J/m², against a bar of 0.45 and 0.60 for predicting no change"}}, "caution": "Some of these results are doubtful; see the notes after them.", "work_of_adhesion_J_per_m2": 0.56, "work_to_part_J_per_m2": 0.56, "work_to_part_before_sides_relax_J_per_m2": 0.76, "work_to_part_by_PET_MAD_J_per_m2": 0.44, "given_back_as_sides_relax_J_per_m2": {"film": 0.03, "ceramic": 0.17}, "contact_angle_degrees": 148, "metal_surface_energy_J_per_m2": 3.64, "ceramic_surface_energy_mean_of_both_faces_J_per_m2": 0.86, "first_layer_above_highest_ceramic_atom_angstrom": 2.22, "first_layer_to_nearest_ceramic_atom": {"Os–F": {"least_angstrom": 2.17, "mean_angstrom": 3.2, "film_atoms": 16, "film_atoms_near_the_least": 2, "near_means_within_angstrom": 0.35}, "Os–Ca": {"least_angstrom": 3.17, "mean_angstrom": 3.64, "film_atoms": 16, "film_atoms_near_the_least": 6, "near_means_within_angstrom": 0.35}}, "in_the_top_angstrom_of_a_cell_of_the_bare_face": "2 F and 1 Ca", "area_angstrom2": 103.7, "film_principal_strains": [0.0123, -0.0081], "angle_as_laid_between_film_shortest_in_plane_bond_and_face_shortest_repeat_degrees": 29.5, "k_mesh": [5, 2, 1], "electron_barrier_with_HSE06_edges_eV": 4.59, "ceramic_HSE06_gap_on_its_mesh_eV": 9.53, "barrier_range_over_the_middle_atoms_eV": 0.6, "barrier_definition": "The bulk's HSE06 conduction edge, lined up on the electrostatic potential at the slab's middle atoms, less the slab's r²SCAN+rVV10 Fermi level. The range is the span of those atoms' line-ups. That span is between single sites of a thin, relaxed slab, and isn't the mean's error. In 173 test designs the innermost atoms alone moved the mean by at most about 0.25 eV.", "bulk_HSE06_and_r2SCAN_edges_seconds_on_16_CPUs": 4, "structure_relaxed_by_PET_MAD": {"cell_angstrom": [[0.0, 5.416, 0.0], [-19.149, 0.0, 0.0], [0.0, 0.0, 28.166]], "elements": ["F", "F", "F", "F", "F", "F", "F", "F", "F", "F", "Ca", "Ca", "Ca", "Ca", "Ca", "F", "F", "F", "F", "F", "F", "F", "F", "F", "F", "Ca", "Ca", "Ca", "Ca", "Ca", "F", "F", "F", "F", "F", "F", "F", "F", "F", "F", "Ca", "Ca", "Ca", "Ca", "Ca", "F", "F", "F", "F", "F", "F", "F", "F", "F", "F", "Ca", "Ca", "Ca", "Ca", "Ca", "F", "F", "F", "F", "F", "F", "F", "F", "F", "F", "Ca", "Ca", "Ca", "Ca", "Ca", "Os", "Os", "Os", "Os", "Os", "Os", "Os", "Os", "Os", "Os", "Os", "Os", "Os", "Os", "Os", "Os", "Os", "Os", "Os", "Os", "Os", "Os", "Os", "Os", "Os", "Os", "Os", "Os", "Os", "Os", "Os", "Os", "Os", "Os", "Os", "Os", "Os", "Os", "Os", "Os", "Os", "Os", "Os", "Os", "Os", "Os", "Os", "Os", "Os", "Os", "Os", "Os", "Os", "Os", "Os", "Os", "Os", "Os", "Os", "Os", "Os", "Os", "Os", "Os"], "positions_angstrom": [[-13.404, 4.127, 5.501], [-9.575, 4.127, 5.501], [-5.745, 4.127, 5.501], [-1.915, 4.127, 5.501], [-17.234, 4.127, 5.501], [-13.404, 1.294, 5.5], [-9.575, 1.294, 5.5], [-5.745, 1.294, 5.5], [-1.915, 1.294, 5.5], [-17.234, 1.294, 5.5], [-15.319, 0.002, 5.657], [-11.49, 0.002, 5.657], [-7.66, 0.002, 5.657], [-3.83, 0.002, 5.657], [-0.0, 0.002, 5.657], [-15.319, 1.362, 7.443], [-11.49, 1.362, 7.443], [-7.66, 1.362, 7.443], [-3.83, 1.362, 7.443], [-0.0, 1.362, 7.443], [-15.319, 4.058, 7.443], [-11.49, 4.058, 7.443], [-7.66, 4.058, 7.443], [-3.83, 4.058, 7.443], [-0.0, 4.058, 7.443], [-13.404, 2.71, 7.361], [-9.574, 2.71, 7.361], [-5.745, 2.71, 7.361], [-1.915, 2.71, 7.361], [-17.234, 2.71, 7.361], [-13.404, 4.062, 9.341], [-9.574, 4.062, 9.341], [-5.745, 4.062, 9.341], [-1.915, 4.062, 9.341], [-17.234, 4.062, 9.341], [-13.404, 1.354, 9.341], [-9.574, 1.354, 9.341], [-5.745, 1.354, 9.341], [-1.915, 1.354, 9.341], [-17.234, 1.354, 9.341], [-15.319, 0.0, 9.342], [-11.489, 0.0, 9.342], [-7.66, 0.0, 9.342], [-3.83, 0.0, 9.342], [0.0, 0.0, 9.342], [-15.179, 1.296, 11.4], [-11.611, 1.318, 11.365], [-7.671, 1.38, 11.239], [-3.808, 1.401, 11.254], [-0.016, 1.364, 11.258], [-15.341, 4.021, 11.262], [-11.479, 4.036, 11.238], [-7.536, 4.102, 11.367], [-3.974, 4.126, 11.397], [0.02, 4.058, 11.259], [-13.404, 2.746, 11.202], [-9.574, 2.708, 11.311], [-5.745, 2.672, 11.197], [-1.906, 2.756, 11.318], [-17.245, 2.667, 11.322], [-13.386, 3.906, 13.186], [-9.523, 4.098, 13.155], [-5.788, 4.465, 13.972], [-1.935, 4.211, 13.159], [-17.276, 4.002, 13.251], [-13.34, 0.959, 13.968], [-9.624, 1.31, 13.156], [-5.758, 1.511, 13.177], [-1.874, 1.428, 13.242], [-17.214, 1.22, 13.172], [-15.361, -0.144, 13.154], [-11.453, -0.118, 13.136], [-7.691, 0.12, 13.139], [-3.788, 0.155, 13.149], [-0.001, 0.005, 13.083], [-20.338, 7.449, 16.217], [-20.354, 4.746, 16.222], [-17.92, 6.131, 16.216], [-15.569, 7.491, 16.246], [-17.931, 3.423, 16.211], [-15.566, 4.748, 16.268], [-13.18, 6.152, 16.153], [-10.733, 7.481, 16.228], [-13.158, 3.44, 16.209], [-10.726, 4.747, 16.241], [-8.394, 6.132, 16.248], [-5.966, 7.436, 16.207], [-8.386, 3.4, 16.236], [-5.95, 4.722, 16.153], [-22.699, 6.127, 16.263], [-22.698, 3.388, 16.243], [-21.13, 6.111, 18.334], [-21.14, 3.399, 18.328], [-18.751, 4.767, 18.3], [-16.362, 6.122, 18.34], [-18.752, 7.476, 18.302], [-16.369, 3.404, 18.34], [-13.946, 4.775, 18.305], [-11.585, 6.118, 18.294], [-13.958, 7.477, 18.299], [-11.58, 3.405, 18.314], [-9.17, 4.76, 18.344], [-6.77, 6.102, 18.291], [-9.18, 7.475, 18.341], [-6.775, 3.402, 18.29], [-23.55, 4.754, 18.309], [-23.55, 7.472, 18.329], [-20.344, 7.469, 20.51], [-20.344, 4.761, 20.51], [-17.95, 6.115, 20.51], [-15.557, 7.469, 20.51], [-17.95, 3.407, 20.51], [-15.557, 4.761, 20.51], [-13.163, 6.115, 20.51], [-10.77, 7.469, 20.51], [-13.163, 3.407, 20.51], [-10.77, 4.761, 20.51], [-8.376, 6.115, 20.51], [-5.982, 7.469, 20.51], [-8.376, 3.407, 20.51], [-5.982, 4.761, 20.51], [-22.738, 6.115, 20.51], [-22.738, 3.407, 20.51], [-21.142, 6.115, 22.666], [-21.142, 3.407, 22.666], [-18.748, 4.761, 22.666], [-16.355, 6.115, 22.666], [-18.748, 7.469, 22.666], [-16.355, 3.407, 22.666], [-13.961, 4.761, 22.666], [-11.568, 6.115, 22.666], [-13.961, 7.469, 22.666], [-11.568, 3.407, 22.666], [-9.174, 4.761, 22.666], [-6.78, 6.115, 22.666], [-9.174, 7.469, 22.666], [-6.78, 3.407, 22.666], [-23.536, 4.761, 22.666], [-23.536, 7.469, 22.666]]}, "structure_relaxed_by_DFT": {"cell_angstrom": [[0.0, 5.416, 0.0], [-19.149, 0.0, 0.0], [0.0, 0.0, 28.166]], "elements": ["F", "F", "F", "F", "F", "F", "F", "F", "F", "F", "Ca", "Ca", "Ca", "Ca", "Ca", "F", "F", "F", "F", "F", "F", "F", "F", "F", "F", "Ca", "Ca", "Ca", "Ca", "Ca", "F", "F", "F", "F", "F", "F", "F", "F", "F", "F", "Ca", "Ca", "Ca", "Ca", "Ca", "F", "F", "F", "F", "F", "F", "F", "F", "F", "F", "Ca", "Ca", "Ca", "Ca", "Ca", "F", "F", "F", "F", "F", "F", "F", "F", "F", "F", "Ca", "Ca", "Ca", "Ca", "Ca", "Os", "Os", "Os", "Os", "Os", "Os", "Os", "Os", "Os", "Os", "Os", "Os", "Os", "Os", "Os", "Os", "Os", "Os", "Os", "Os", "Os", "Os", "Os", "Os", "Os", "Os", "Os", "Os", "Os", "Os", "Os", "Os", "Os", "Os", "Os", "Os", "Os", "Os", "Os", "Os", "Os", "Os", "Os", "Os", "Os", "Os", "Os", "Os", "Os", "Os", "Os", "Os", "Os", "Os", "Os", "Os", "Os", "Os", "Os", "Os", "Os", "Os", "Os", "Os"], "positions_angstrom": [[-13.404, 4.127, 5.501], [-9.575, 4.127, 5.501], [-5.745, 4.127, 5.501], [-1.915, 4.127, 5.501], [-17.234, 4.127, 5.501], [-13.404, 1.294, 5.5], [-9.575, 1.294, 5.5], [-5.745, 1.294, 5.5], [-1.915, 1.294, 5.5], [-17.234, 1.294, 5.5], [-15.319, 0.002, 5.657], [-11.49, 0.002, 5.657], [-7.66, 0.002, 5.657], [-3.83, 0.002, 5.657], [-0.0, 0.002, 5.657], [-15.319, 1.362, 7.443], [-11.49, 1.362, 7.443], [-7.66, 1.362, 7.443], [-3.83, 1.362, 7.443], [-0.0, 1.362, 7.443], [-15.319, 4.058, 7.443], [-11.49, 4.058, 7.443], [-7.66, 4.058, 7.443], [-3.83, 4.058, 7.443], [-0.0, 4.058, 7.443], [-13.404, 2.71, 7.361], [-9.574, 2.71, 7.361], [-5.745, 2.71, 7.361], [-1.915, 2.71, 7.361], [-17.234, 2.71, 7.361], [-13.404, 4.062, 9.341], [-9.574, 4.062, 9.341], [-5.745, 4.062, 9.341], [-1.915, 4.062, 9.341], [-17.234, 4.062, 9.341], [-13.404, 1.354, 9.341], [-9.574, 1.354, 9.341], [-5.745, 1.354, 9.341], [-1.915, 1.354, 9.341], [-17.234, 1.354, 9.341], [-15.319, 0.0, 9.342], [-11.489, 0.0, 9.342], [-7.66, 0.0, 9.342], [-3.83, 0.0, 9.342], [0.0, 0.0, 9.342], [-15.158, 1.285, 11.375], [-11.63, 1.306, 11.339], [-7.677, 1.392, 11.207], [-3.807, 1.406, 11.221], [-0.015, 1.364, 11.22], [-15.344, 4.012, 11.223], [-11.474, 4.027, 11.207], [-7.518, 4.113, 11.34], [-3.993, 4.132, 11.374], [0.015, 4.053, 11.22], [-13.406, 2.744, 11.204], [-9.575, 2.71, 11.305], [-5.743, 2.673, 11.203], [-1.906, 2.751, 11.312], [-17.244, 2.666, 11.313], [-13.391, 3.959, 13.106], [-9.51, 4.113, 13.087], [-5.824, 4.463, 14.003], [-1.942, 4.22, 13.086], [-17.288, 4.005, 13.173], [-13.32, 0.965, 14.0], [-9.64, 1.309, 13.09], [-5.759, 1.465, 13.105], [-1.863, 1.414, 13.168], [-17.208, 1.198, 13.09], [-15.373, -0.16, 13.14], [-11.443, -0.123, 13.118], [-7.707, 0.129, 13.118], [-3.778, 0.161, 13.138], [-0.001, 0.001, 13.047], [-20.347, 7.445, 16.211], [-20.353, 4.744, 16.225], [-17.933, 6.12, 16.221], [-15.587, 7.482, 16.244], [-17.952, 3.416, 16.209], [-15.579, 4.741, 16.261], [-13.185, 6.14, 16.155], [-10.743, 7.473, 16.227], [-13.164, 3.43, 16.214], [-10.744, 4.733, 16.237], [-8.397, 6.121, 16.245], [-5.975, 7.432, 16.214], [-8.409, 3.396, 16.231], [-5.958, 4.721, 16.157], [-22.717, 6.126, 16.255], [-22.705, 3.381, 16.24], [-21.145, 6.103, 18.311], [-21.146, 3.395, 18.306], [-18.754, 4.76, 18.293], [-16.36, 6.109, 18.328], [-18.754, 7.465, 18.295], [-16.366, 3.402, 18.32], [-13.958, 4.763, 18.286], [-11.578, 6.107, 18.29], [-13.964, 7.467, 18.287], [-11.578, 3.401, 18.308], [-9.179, 4.758, 18.325], [-6.776, 6.099, 18.278], [-9.181, 7.463, 18.312], [-6.781, 3.396, 18.281], [-23.542, 4.753, 18.302], [-23.546, 7.462, 18.321], [-20.341, 7.462, 20.45], [-20.341, 4.754, 20.45], [-17.947, 6.108, 20.45], [-15.554, 7.462, 20.45], [-17.947, 3.4, 20.45], [-15.554, 4.754, 20.45], [-13.16, 6.108, 20.45], [-10.766, 7.462, 20.45], [-13.16, 3.4, 20.45], [-10.766, 4.754, 20.45], [-8.373, 6.108, 20.45], [-5.979, 7.462, 20.45], [-8.373, 3.4, 20.45], [-5.979, 4.754, 20.45], [-22.734, 6.108, 20.45], [-22.734, 3.4, 20.45], [-21.139, 6.108, 22.606], [-21.139, 3.4, 22.606], [-18.745, 4.754, 22.606], [-16.351, 6.108, 22.606], [-18.745, 7.462, 22.606], [-16.351, 3.4, 22.606], [-13.958, 4.754, 22.606], [-11.564, 6.108, 22.606], [-13.958, 7.462, 22.606], [-11.564, 3.4, 22.606], [-9.171, 4.754, 22.606], [-6.777, 6.108, 22.606], [-9.171, 7.462, 22.606], [-6.777, 3.4, 22.606], [-23.532, 4.754, 22.606], [-23.532, 7.462, 22.606]]}, "notes_on_the_results": {"warnings": ["The ceramic's top, from which the height is taken, is at its highest F, and 0.82 Å above the bare face's. Of the atoms in its outer 1 Å, 2 of 10 F have risen by 0.82 Å and 2 of 5 Ca have risen by 0.11 to 0.12 Å. The rest have kept their heights within 0.1 Å."]}, "run_times": ["search of a film's placings with PET-MAD (139 atoms): 157 s on 16 vCPUs (AMD EPYC).", "r²SCAN+rVV10 relaxation of a slab, 5 runs (64 to 139 atoms): 37 to 776 s each on 16 vCPUs (AMD EPYC, Intel Xeon).", "r²SCAN+rVV10 levels of a slab (139 atoms): 134 s on 16 vCPUs (AMD EPYC)."]}